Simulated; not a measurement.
{"film": "amorphous InGaZnO₄ (cooled at 270 K/ps)", "defect": "an oxygen vacancy", "method": "Plane-wave PAW DFT in VASP 6.6.1, with the potentials In_d, Ga_d_GW, Zn, O and H, at 450 eV, in a periodic amorphous cell of about 72 metal atoms, made self-consistent at the one k-point (¼, ¼, ¼). Each run begins with a rough one in PBEsol, which in a charged cell gives a BRMIX warning, as it starts from neutral atoms. Every run is a single point at a structure that r²SCAN relaxed in our DFT code, in a cell that a learned potential had quenched. A defect's structure is a minimum from a search about one site. It needn't be the lowest there, nor its charge the stable one. The cell has one defect for about 100 O, and a uniform background cancels any charge. Its O are matched to the perfect film's by the least movement, which also names any vacant site, and a distance from the defect is from the nearest of that site and its H. r²SCAN and LAK are meta-GGAs, and HSE06 is a screened hybrid. A quadrupole coupling, as NMR sees it, is C_Q = eQV_zz/h, where V_zz is the largest principal value in size of the electric field gradient at the nucleus, with the atoms at rest and no spin. η is that tensor's asymmetry, from 0 to 1, and near 1 the sign of C_Q means little. Q is 2.85783 for ²H, −25.58 for ¹⁷O, 772 for ¹¹⁵In, 107 for ⁷¹Ga and 122 for ⁶⁷Zn, in mb (Pyykkö, Mol. Phys. 116, 1328, 2018), the last good to 8%. The cores are frozen, so their polarisation is left out. The atoms described are any H, any hydroxyl's O, the nearest metal to any H on metal and, where electrons are trapped, the nearby metal or pair of metals whose spheres gain most s electrons in r²SCAN. Beside an H, those must also match the metals that hold the electrons in our DFT code. If that leaves no O or no metal, the most changed one is added, which is that within 4 Å whose 1s level the defect moves most, up or down. In, Ga and Zn count as bonded to O within 2.65, 2.35 and 2.5 Å, and to H within 2.45, 2.2 and 2.25, and H to O within 1.3.", "film's_making": "The film is modelled by 8 cubic, periodic and stoichiometric cells of 168 atoms, with no surface and no hydrogen of their own. A learned potential cooled each from a melt, at 270 K/ps from 1,900 to 700 K, at no pressure. r²SCAN relaxed the cells to zero pressure, though a cube keeps a shear stress of about 1 GPa, and aged them: it put a vacancy (neutral, and +2) or a proton at each O, or a hydride beside each metal atom, relaxed, undid that and relaxed again, and kept any form that was over 0.04 eV lower with no O–O or metal–metal bond. A wider search can still find lower ones. A sputtered or ALD film isn't made so, and its structure may differ.", "known_errors": "Against PySCF's r²SCAN with all electrons in 11 small molecules, the gradients at In, Ga and Zn were on average 10 to 12% too small with the usual potentials, and 2 to 4% with semicore ones, which free the next s and p shells. With either they were about 4% too small at O, and 3% too large at H. In four cells of amorphous InGaZnO₄, semicore potentials raised In's by 10%, Ga's by 9% and Zn's by 4%. No value here is corrected for that. In five defects' cells with the usual potentials, a cutoff of 600 eV or four k-points moved an element's in r²SCAN by under 1% on average. No larger cell was tried, and no second code has repeated a film.", "lab_check": "Against seven measured couplings of Zn, Ga and O in crystalline oxides and hydroxides, r²SCAN's median miss was 20%, which misses our bar of 15%, LAK's 20% and HSE06's 18%. r²SCAN's were 20 to 26% too small at three Ga, 43% at the one Zn, and up to 17% too large at three O. With semicore potentials, which we tried afterwards, its median miss was 18%. We found none at In or H, or in a film.", "series": "Quadrupole couplings: oxygen vacancies in amorphous InGaZnO₄ (cooled at 270 K/ps)", "cell": {"name": "cell 1, site 158", "atoms_with_no_defect": "In24 Ga24 Zn24 O96", "side_Å": 13.06, "film's_density_g/cm³": 5.75}, "charge": "+2", "metals_about_the_vacant_site_in_the_perfect_film": "In2Zn", "atoms_within_4_Å_of_the_defect_or_described_below,_by_their_numbers_in_this_cell,_xyz_in_Å": "the vacant site: 0.00 0.00 0.00; Zn 58: -1.48 1.30 -0.37; O 114: -2.09 -0.47 0.15; O 84: 0.09 2.26 0.52; In 12: 1.97 1.46 -0.05; O 97: 2.40 -0.59 -0.13; In 3: -1.24 -1.50 1.67; Zn 67: 1.40 -2.34 -0.55; O 93: -0.23 -2.80 0.33; Zn 50: 0.23 1.73 2.49; O 151: -1.19 1.67 -2.31; O 158: -1.15 0.45 2.92; O 106: 2.20 1.02 2.33; O 105: 2.19 1.81 -2.16; O 121: 0.84 -2.74 -2.43; O 102: -3.02 2.27 0.27; Zn 61: -3.46 -1.31 -0.90; O 136: -2.58 -1.02 -2.63; O 166: -0.01 -2.08 3.22; Zn 56: 3.43 -0.32 1.70; In 4: 0.62 1.54 -3.56; In 7: -1.01 -2.14 -3.17", "about_this_form": ["The film doesn't go back once this defect is undone, so its changes include a lasting rearrangement."], "nuclei": [{"nucleus": "¹⁷O of atom 84", "is": "the most changed O within 4 Å", "neighbours_(and_how_many_O_each_metal_has)": "Ga at 1.96 Å (4 O), Zn at 2.04 Å (4 O), Zn at 2.05 Å (4 O), In at 2.12 Å (5 O)", "from_the_defect_Å": 2.32, "in_the_perfect_film": "Ga at 1.87 Å (4 O), Zn at 1.98 Å (4 O), Zn at 2.07 Å (4 O), In at 2.20 Å (6 O)", "moved_from_there_Å": 0.33, "in_the_perfect_film_in_r²SCAN": {"C_Q_MHz": -2.18, "η": 0.74}, "C_Q_MHz": {"r²SCAN": -2.13, "LAK": -2.07, "HSE06": -2.24}, "η": {"r²SCAN": 0.46, "LAK": 0.45, "HSE06": 0.48}}, {"nucleus": "¹¹⁵In of atom 12", "is": "the most changed metal within 4 Å", "neighbours": "O at 2.02, 2.10, 2.12, 2.14 and 2.43 Å; nearest metal Zn at 2.89 Å", "from_the_defect_Å": 2.45, "in_the_perfect_film": "O at 2.09, 2.13, 2.20, 2.20, 2.20 and 2.45 Å; nearest metal Zn at 2.92 Å", "moved_from_there_Å": 0.28, "in_the_perfect_film_in_r²SCAN": {"C_Q_MHz": 187, "η": 0.68}, "C_Q_MHz": {"r²SCAN": -131, "LAK": -131, "HSE06": -137}, "η": {"r²SCAN": 0.73, "LAK": 0.74, "HSE06": 0.75}}], "other_atoms_within_4_Å": {"columns": "the atom (and its neighbours), its distance from the defect in Å, C_Q in MHz in the perfect film in r²SCAN, the same here in r²SCAN, LAK and HSE06, and η here in r²SCAN", "rows": ["Zn 58 (4 O) 2.00 -24.5 12.3 12.3 12.7 0.58", "O 114 (InZn2, was In2Zn) 2.15 5.10 6.18 5.79 6.35 0.04", "O 97 (InZn3) 2.48 -2.23 -2.71 2.50 -2.97 0.93", "In 3 (5 O) 2.57 -123 -351 -349 -372 0.80", "Zn 67 (4 O) 2.78 27.4 25.8 26.3 26.3 0.85", "O 93 (InGaZn) 2.83 5.11 5.83 5.42 6.05 0.28", "Zn 50 (4 O) 3.05 28.3 22.5 22.7 -23.3 0.99", "O 151 (InGaZn2) 3.09 -2.25 2.21 2.08 2.31 0.80", "O 158 (InGaZn2) 3.17 -2.38 -2.26 -2.14 -2.36 0.92", "O 106 (InGaZn2) 3.36 5.58 4.97 4.76 5.06 0.31", "O 105 (In2GaZn) 3.57 2.69 3.12 2.96 3.28 0.21", "O 121 (InGaZn2) 3.76 3.32 3.12 -3.04 3.21 0.92", "O 102 (GaZn2) 3.78 5.30 -3.61 -3.44 -3.76 0.87", "Zn 61 (4 O) 3.81 -20.4 29.6 29.9 30.1 0.76", "O 136 (InGaZn) 3.83 5.79 5.02 4.60 5.27 0.56", "O 166 (InGaZn) 3.83 4.88 4.53 4.08 4.77 0.90", "Zn 56 (4 O) 3.84 -23.0 -27.5 -27.7 -29.0 0.50", "In 4 (5 O) 3.93 -172 -206 -204 -218 0.85", "In 7 (5 O) 3.96 -232 -289 -285 -305 0.24"]}, "run_times": ["r²SCAN ground state, with core levels and field gradients, in VASP, 2 runs (167 to 168 atoms): 439 to 793 s each on 16 vCPUs (AMD EPYC).", "LAK ground state, with core levels and field gradients, in VASP (167 atoms): 978 s on 16 vCPUs (Intel Xeon).", "HSE06 ground state, with core levels and field gradients, in VASP (167 atoms): 2,370 s on 16 vCPUs (Intel Xeon)."]}